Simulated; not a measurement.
{"material": "amorphous Hf₈₆La₁₄ oxynitride with 6% N", "family": "amorphous high-κ oxides", "design": {"base": "Hf", "second": "La", "second_percent": 14, "third": null, "third_percent": 0, "fourth": null, "fourth_percent": 0, "nitrogen": 6}, "nominal_atomic_percent": {"Hf": 29.93, "La": 4.87, "N": 3.91, "O": 61.29}, "method": "One cell of this glass, which learned potentials quenched from the melt and DFT then relaxed. One cell's values scatter about the glass's. Springs kept the hot anions from pairing. So fast a quench leaves more disorder than a real glass has, and the composition may really crystallise or unmix. VASP then calculated the cells in r²SCAN+rVV10 at one k-point, without spin. A cell counts as relaxed if no force is over 0.15 eV/Å. A learned potential proposes how the ions follow a strain or a field, and directions in which it slides are pinned. That can leave one cell's modulus a fifth too high. The moduli are Voigt's averages, an upper bound. Neighbours are counted within 1.32 times the cation's usual distance to its three nearest anions, and their means are over the cations. The mean bond length averages each kind of bond's median. The formation energy is from the elements' crystals and molecules, whose runs had their own cutoff and k-meshes, with no correction. The electrons' responses are plain r²SCAN's. The spectrum is of independent electrons on a finer mesh, with the empty bands raised by HSE06's shift. Tauc's line is fitted where α is 30,000 to 200,000 per cm, and no gap is given where it ends well below the cells' lowest transitions. The index is at 633 nm, from ε∞ in a finite field, with that spectrum's dispersion.", "check_against_measurements": {"summary": "Against measurements on dense films and bulk glasses of oxides and oxynitrides, this method's mean error, and its root-mean-square error in a change, were: density 1% low and 5% (45 cases); Young's modulus 18% low and 21% (29 cases); index 1% high and 3% (34 cases); dielectric constant κ 3% low and 37% (76 cases); Tauc gap 13% low and 23% (31 cases, and 1 with no value). Over amorphous materials of all sorts, they were 1% high and 2% for 50 bond lengths, and 1% high and 13% for 53 coordination numbers. No formation energy or thermal conductivity was compared.", "properties": {"density": {"bar": "met", "least_change_taken_as_resolved": "12%"}, "Young's modulus": {"bar": "missed, with an error in a change of 21% (23% among films), against a bar of 11% and 64% for predicting no change", "least_change_taken_as_resolved": "26%"}, "refractive index": {"bar": "missed, with an error in a change of 4.1% among films, against a bar of 3.5% and 19% for predicting no change", "least_change_taken_as_resolved": "7%"}, "dielectric constant κ": {"bar": "missed, with an error in a change of 37% (45% among films), against a bar of 15% and 90% for predicting no change", "least_change_taken_as_resolved": "57%"}, "Tauc gap": {"bar": "missed, with an error in a change of 23%, against a bar of 9% and 39% for predicting no change", "least_change_taken_as_resolved": "26%"}, "mean bond length": {"bar": "missed, with an error in a change of 2.7% among films, against a bar of 2% and 22% for predicting no change", "least_change_taken_as_resolved": "4%"}, "mean coordination number": {"bar": "missed, with an error in a change of 13% (15% among films), against a bar of 10% and 69% for predicting no change", "least_change_taken_as_resolved": "17%"}}}, "atoms_in_the_cell": {"Hf": 30, "La": 6, "N": 4, "O": 63}, "density_g_per_cm3": 9.14, "youngs_modulus_gpa": 146.104, "mean_coordination": 6.583, "mean_bond_length_angstrom": 2.2, "formation_energy_ev_per_atom": -3.626, "static_dielectric_constant": 21.585, "refractive_index": 2.149, "tauc_gap_ev": 4.755, "bulk_modulus_gpa": 144.883, "shear_modulus_gpa": 54.847, "electronic_dielectric_constant": 4.466, "hse06_gap_between_levels_at_gamma_ev": 4.767, "failures": [], "structure_from_the_learned_potential": {"cubic_cell_side_angstrom": 10.998, "positions_angstrom": {"Hf": [[2.97, 10.04, 4.412], [1.515, 7.769, 5.954], [8.913, 2.134, 6.369], [0.358, 2.887, 1.954], [7.433, 2.201, 8.969], [4.237, 10.939, 9.979], [8.925, 4.24, 0.545], [2.232, 10.919, 1.561], [6.996, 9.143, 10.402], [1.044, 1.651, 5.296], [7.882, 7.319, 2.35], [4.681, 6.742, 4.935], [9.777, 10.062, 7.568], [5.75, 9.656, 3.143], [7.633, 7.644, 7.346], [9.457, 9.218, 4.579], [2.658, 4.564, 3.138], [1.944, 4.53, 6.676], [6.543, 10.732, 6.628], [9.656, 4.671, 7.932], [5.747, 4.18, 7.082], [1.283, 8.726, 9.691], [6.489, 5.576, 10.061], [9.398, 7.115, 10.307], [1.752, 5.587, 10.297], [10.04, 10.516, 0.387], [7.138, 1.0, 0.815], [6.586, 3.998, 3.157], [8.803, 1.492, 3.48], [3.688, 1.538, 7.277]], "La": [[0.798, 2.208, 9.418], [4.201, 7.443, 1.052], [9.768, 5.018, 4.43], [4.308, 8.062, 7.989], [4.262, 3.279, 0.302], [0.67, 7.315, 2.22]], "N": [[3.702, 9.696, 2.54], [0.364, 7.134, 10.61], [8.246, 9.345, 6.274], [8.731, 5.208, 9.701]], "O": [[6.308, 10.21, 1.223], [6.598, 7.374, 0.756], [1.656, 2.455, 7.135], [8.2, 10.812, 10.322], [2.327, 3.004, 1.878], [5.279, 10.468, 4.892], [6.047, 3.691, 9.289], [2.379, 5.788, 1.208], [4.564, 10.659, 7.826], [5.775, 1.844, 7.106], [7.734, 3.565, 7.323], [2.824, 7.197, 9.766], [3.841, 3.643, 7.234], [5.918, 1.162, 10.118], [6.908, 4.478, 1.061], [7.599, 5.703, 3.447], [8.833, 6.101, 6.74], [3.207, 6.176, 6.561], [1.374, 8.743, 4.168], [6.791, 1.965, 2.56], [0.682, 4.912, 8.38], [10.822, 9.006, 6.197], [9.243, 3.268, 2.264], [9.572, 2.627, 8.533], [10.909, 10.434, 9.467], [10.363, 3.607, 6.225], [7.848, 0.802, 5.177], [8.901, 0.566, 1.668], [5.964, 7.712, 6.177], [10.006, 10.868, 3.837], [3.748, 0.937, 0.712], [2.701, 0.515, 5.843], [2.131, 3.528, 4.848], [0.736, 5.962, 5.71], [0.592, 4.819, 2.877], [8.105, 3.229, 4.613], [5.957, 5.942, 8.045], [1.813, 0.554, 3.479], [8.125, 0.665, 7.721], [3.091, 6.449, 3.689], [2.575, 9.89, 10.646], [9.264, 6.182, 1.25], [9.745, 7.461, 3.558], [4.652, 4.17, 2.669], [10.714, 2.317, 3.902], [9.542, 8.311, 8.595], [0.495, 1.115, 0.776], [4.679, 5.595, 10.759], [5.573, 7.652, 3.262], [0.604, 9.506, 1.222], [5.582, 4.88, 5.156], [10.96, 3.858, 0.201], [10.549, 0.796, 6.482], [8.175, 2.461, 10.79], [4.972, 9.02, 10.226], [1.847, 8.597, 7.809], [3.002, 1.263, 9.099], [2.494, 3.761, 10.011], [6.702, 9.4, 8.294], [8.896, 8.699, 0.563], [7.745, 9.113, 3.333], [7.381, 7.377, 9.455], [3.485, 8.471, 5.628]]}}, "structure_relaxed_by_dft": {"cubic_cell_side_angstrom": 10.963, "positions_angstrom": {"Hf": [[2.902, 10.027, 4.373], [1.485, 7.751, 5.959], [8.901, 2.155, 6.343], [0.329, 2.841, 1.985], [7.422, 2.243, 8.937], [4.217, 10.909, 9.921], [8.876, 4.18, 0.554], [2.223, 10.899, 1.498], [6.981, 9.061, 10.329], [1.05, 1.658, 5.274], [7.848, 7.322, 2.341], [4.609, 6.726, 4.867], [9.8, 10.099, 7.612], [5.72, 9.642, 3.143], [7.501, 7.596, 7.231], [9.472, 9.148, 4.611], [2.662, 4.507, 3.089], [1.904, 4.52, 6.646], [6.52, 10.717, 6.601], [9.651, 4.689, 7.921], [5.725, 4.178, 7.05], [1.165, 8.669, 9.674], [6.489, 5.624, 10.0], [9.444, 7.056, 10.369], [1.865, 5.575, 10.252], [10.007, 10.48, 0.367], [7.096, 0.947, 0.796], [6.576, 3.959, 3.127], [8.724, 1.44, 3.473], [3.671, 1.578, 7.242]], "La": [[0.781, 2.159, 9.411], [4.203, 7.415, 1.043], [9.711, 4.998, 4.396], [4.223, 8.079, 7.946], [4.296, 3.259, 0.271], [0.714, 7.234, 2.248]], "N": [[3.663, 9.637, 2.518], [0.445, 6.999, 10.724], [8.259, 9.32, 6.334], [8.704, 5.172, 9.692]], "O": [[6.303, 10.095, 1.214], [6.61, 7.242, 0.639], [1.648, 2.454, 7.117], [8.181, 10.708, 10.267], [2.306, 2.929, 1.882], [5.242, 10.466, 4.878], [6.031, 3.725, 9.239], [2.453, 5.699, 1.223], [4.569, 10.665, 7.784], [5.745, 1.918, 7.061], [7.725, 3.602, 7.276], [2.799, 7.267, 9.739], [3.805, 3.682, 7.198], [5.92, 1.164, 10.061], [6.832, 4.406, 1.025], [7.549, 5.678, 3.404], [8.828, 6.137, 6.742], [3.162, 6.184, 6.521], [1.267, 8.749, 4.179], [6.736, 1.892, 2.546], [0.713, 4.944, 8.374], [10.775, 8.97, 6.255], [9.156, 3.245, 2.306], [9.535, 2.649, 8.48], [10.9, 10.691, 9.437], [10.364, 3.624, 6.223], [7.784, 0.79, 5.182], [8.862, 0.535, 1.659], [5.888, 7.726, 6.069], [9.952, 10.807, 3.84], [3.8, 0.914, 0.721], [2.691, 0.523, 5.817], [2.104, 3.5, 4.819], [0.7, 5.949, 5.677], [0.582, 4.767, 2.864], [8.031, 3.207, 4.615], [5.962, 5.998, 7.993], [1.776, 0.567, 3.443], [8.075, 0.694, 7.702], [3.015, 6.436, 3.645], [2.523, 9.94, 10.527], [9.224, 6.111, 1.28], [9.682, 7.408, 3.548], [4.641, 4.134, 2.657], [10.608, 2.28, 3.94], [10.045, 8.423, 8.89], [0.477, 1.076, 0.831], [4.616, 5.606, 10.598], [5.566, 7.613, 3.181], [0.618, 9.42, 1.108], [5.529, 4.894, 5.14], [10.879, 3.74, 0.224], [10.521, 0.792, 6.497], [8.17, 2.397, 10.766], [4.955, 8.976, 10.185], [1.84, 8.591, 7.794], [3.051, 1.34, 9.08], [2.48, 3.7, 10.026], [6.636, 9.319, 8.246], [8.849, 8.636, 0.64], [7.7, 9.078, 3.414], [7.581, 7.384, 9.332], [3.433, 8.446, 5.564]]}}, "run_times": ["melt and quench on the learned potential PET-MAD-S 1.6 (with VASP's single points, to correct its pressure), 6 runs (98 to 103 atoms): 3,872 to 12,545 s each on 4 vCPUs (AMD EPYC, Intel Xeon).", "r²SCAN+rVV10 relaxation in VASP, 6 runs (98 to 103 atoms): 424 to 1,937 s each on 16 vCPUs (AMD EPYC, Intel Xeon).", "r²SCAN response to a field in VASP, 4 runs (98 to 103 atoms): 2,346 to 3,292 s each on 16 vCPUs (AMD EPYC).", "r²SCAN+rVV10 force constants in VASP, 4 runs (98 to 103 atoms): 774 to 2,117 s each on 16 vCPUs (AMD EPYC, Intel Xeon).", "r²SCAN+rVV10 elastic constants in VASP, 6 runs (98 to 103 atoms): 1,191 to 3,426 s each on 16 vCPUs (AMD EPYC, Intel Xeon).", "HSE06 levels in VASP, 4 runs (98 to 103 atoms): 284 to 720 s each on 16 vCPUs (AMD EPYC, Intel Xeon).", "r²SCAN optical spectrum in VASP, 4 runs (98 to 103 atoms): 681 to 1,472 s each on 16 vCPUs (AMD EPYC, Intel Xeon)."]}